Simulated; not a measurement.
{"formula": "KAlAs2O7", "space_group": "P-1", "property": "Seebeck coefficient against doping and temperature", "of": {"carriers": "holes"}, "method": {"name": "Boltzmann equation at a constant relaxation time, on HSE06's bands with spin–orbit coupling, as our own script fitted them to its levels and r²SCAN's", "program": "The DFT code and BoltzTraP2 26.3.1", "known_error": "In our only tests with gaps over 1 eV in r²SCAN, on three oxides and TiCoSb, whose gaps reach 2.2 eV, it fell short of all 14 measured coefficients, typically by a third."}, "notes": ["BoltzTraP2 interpolated the bands from 156 k-points that symmetry leaves distinct, and misses further points near the edges by about 1 meV.", "Each mass is that of one parabolic band with as many holes and the same conductivity or Seebeck coefficient.", "The values without an axis are for grains of all orientations side by side. In so low a symmetry the axes are the conductivity's principal ones, which are found anew at each doping and temperature.", "While one sign of carrier conducts, the coefficient depends on how the relaxation time changes with energy, and not on its length. The second set of values has scattering in proportion to the density of states, which in doped crystals missed measurements by more, nearly always falling short, and sometimes had the wrong sign.", "Doping only moves the Fermi level in the static crystal's bands, which is crude at 10²¹ per cm³. Phonon drag and polarons are left out, and whether the crystal can be so doped or so heated isn't calculated.", "The remaining notes are on the crystal's structure and ground state.", "The gap in r²SCAN is typically 20 to 30% too narrow, by our tests."], "caution": "Some of these results are doubtful; see the notes after them.", "values": {"net_doping_per_cm3": [1e+18, 1e+19, 1e+20, 1e+21], "seebeck_coefficient_microvolt_per_K": {"300 K": [713, 515, 317, 126], "600 K": [764, 565, 367, 166], "900 K": [795, 596, 398, 199]}, "seebeck_coefficient_with_scattering_by_density_of_states_microvolt_per_K": {"300 K": [678, 480, 284, 108], "600 K": [746, 547, 349, 152], "900 K": [776, 577, 379, 179]}, "seebeck_coefficient_by_axis_microvolt_per_K": {"best conducting": {"300 K": [722, 524, 328, 141], "600 K": [771, 573, 374, 172], "900 K": [795, 596, 398, 196]}, "second": {"300 K": [701, 503, 304, 105], "600 K": [747, 549, 350, 150], "900 K": [782, 584, 386, 187]}, "third": {"300 K": [708, 510, 310, 111], "600 K": [768, 570, 372, 177], "900 K": [820, 622, 424, 231]}}, "conductivity_over_relaxation_time_1e18_per_ohm_m_s": {"300 K": [0.0049, 0.049, 0.49, 4.4], "600 K": [0.0037, 0.037, 0.36, 3.3], "900 K": [0.0027, 0.027, 0.27, 2.4]}, "conductivity_over_relaxation_time_by_axis_1e18_per_ohm_m_s": {"best conducting": {"300 K": [0.0078, 0.078, 0.78, 7.5], "600 K": [0.0063, 0.063, 0.62, 5.8], "900 K": [0.0047, 0.047, 0.47, 4.3]}, "second": {"300 K": [0.005, 0.05, 0.49, 4.0], "600 K": [0.0033, 0.033, 0.32, 2.7], "900 K": [0.0023, 0.023, 0.22, 1.9]}, "third": {"300 K": [0.002, 0.02, 0.2, 1.7], "600 K": [0.0014, 0.014, 0.14, 1.3], "900 K": [0.0011, 0.011, 0.11, 1.1]}}, "fermi_level_below_the_valence_band_top_eV": {"300 K": [-0.16, -0.1, -0.04, 0.04], "600 K": [-0.37, -0.25, -0.13, 0.01], "900 K": [-0.59, -0.42, -0.24, -0.05]}, "conductivity_mass_in_electron_masses": {"300 K": [5.7, 5.7, 5.8, 6.4], "600 K": [7.7, 7.7, 7.8, 8.6], "900 K": [10, 10, 10, 12]}, "seebeck_mass_in_electron_masses": {"300 K": [5.5, 5.5, 5.4, 4.8], "600 K": [4.1, 4.1, 4.0, 3.6], "900 K": [3.4, 3.4, 3.4, 3.2]}, "highest_power_factor_over_relaxation_time_1e10_W_per_m_K2_s": {"300 K": 7.8, "600 K": 9.3, "900 K": 9.6}, "doping_at_that_power_factor_per_cm3": {"300 K": 5e+20, "600 K": 7e+20, "900 K": 1e+21}, "seebeck_coefficient_at_that_power_factor_microvolt_per_K": {"300 K": 176, "600 K": 193, "900 K": 199}, "gap_of_these_bands_eV": 5.45}, "structure": {"cell": {"a": 6.21, "b": 6.3, "c": 8.142, "alpha": 96.43, "beta": 104.74, "gamma": 102.87}, "sites": [["K", "1a", 0, 0, 0], ["K", "1b", 0, 0, 0.5], ["Al", "2i", 0.3763, 0.692, 0.2259], ["As", "2i", 0.173, 0.4678, 0.8109], ["As", "2i", 0.4872, 0.2459, 0.3357], ["O", "2i", 0.0955, 0.6909, 0.2775], ["O", "2i", 0.2153, 0.6503, 0.9865], ["O", "2i", 0.2235, 0.6282, 0.6512], ["O", "2i", 0.3191, 0.3825, 0.2198], ["O", "2i", 0.3371, 0.2898, 0.8212], ["O", "2i", 0.4216, 0.9947, 0.2203], ["O", "2i", 0.4564, 0.2468, 0.5328]], "relaxed_in": "r²SCAN", "starting_structure": "a measured one from the Crystallography Open Database"}, "ground_state": {"method": "r²SCAN", "program": "dft", "energy_above_hull_meV_per_atom": 0, "magnetic_order": "none"}, "notes_on_the_results": {"notes": ["The holes are so heavy that they may hop rather than move in bands, which the calculation assumes.", "The bands are r²SCAN's, corrected by a fit to HSE06's own levels at 40 k-points. Near the edges the fit misses a point that is left out of it by about 2 meV, on average.", "The bands have a gap of 5.45 eV, against a gap of 4.21 eV in r²SCAN with spin–orbit coupling.", "Within 0.3 eV of their top, the valence bands have maxima at the zone-boundary point k = (0, 0, 0.5) (one valley). Here k is in the reciprocal axes of the conventional cell. Valleys with a barrier of under 15 meV between them count as one.", "The highest power factor is sought among the dopings of 10¹⁷ to 10²¹ per cm³ that give the coefficient the carriers' own sign, and leave the Fermi level within 0.5 eV of the gap. At 900 K it is still rising at one of those limits."]}, "run_times": {"this_property": ["r²SCAN+SOC single point with band energies, 5 runs (22 atoms, 40 k-points): from 15 s (bands at 20 k-points) to 76 s (bands at 74 k-points) on 16 vCPUs, summing to 3.3 min.", "Gaussian-process model of a hybrid's correction to the bands, 3 runs: 1 to 2 s each on 4 vCPUs (AMD EPYC), summing to 4 s.", "HSE06+SOC single point with band energies, 3 runs (22 atoms, 18 k-points, light settings): from 61 s (bands at 12 k-points) to 3.1 min (bands at 9 k-points) on 32 vCPUs, summing to 6.5 min.", "BoltzTraP2, band interpolation and Boltzmann transport (22 atoms, 15 bands, 156 irreducible k-points): 5 s on 4 vCPUs (AMD EPYC).", "BoltzTraP2, band interpolation and search for valleys (22 atoms, 15 bands, 156 irreducible k-points): 3 s on 4 vCPUs (AMD EPYC).", "Together these used 4.4 vCPU-hours."]}}